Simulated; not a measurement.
{"formula": "La2Ga3Ge2", "space_group": "C2/m", "property": "orbital make-up of the electronic states", "method": {"name": "r²SCAN, with Löwdin's projections of the states", "program": "our DFT code", "known_error": "In our tests on 61 crystals, our DFT code and VASP agreed within 0.05 eV on a centre and 1 point on a share nine times in ten, but another choice of orbitals often changes a share by 10 to 60% of itself, and typically moves a centre by 0.1 eV, or by 0.3 for an early metal's d and 0.7 for a metal's p."}, "notes": ["Our DFT code projects the states on free atoms' orbitals, made orthogonal by Löwdin's method, and our own script averages over energy, so counts and shares are approximate.", "A shell's centre is the mean energy of the middle 80% of its filled states, over all its element's atoms, and its marks are the means around their 10% and 90% points. Its count includes its share of the bonds, so a formally empty shell has one too.", "Energies are from the Fermi level, and states are counted down to −12 eV, or −17 for La 5d, Ga 4s, Ga 4p, Ge 4s and Ge 4p. A shell may have gaps between its marks, so its centre is a mean and needn't be a level. Weight in a distant band can pull a mark far out, and the centre too.", "Densities of states are of both spins, and are converged to about 5%, except beside narrow peaks and in dips. Those at the Fermi level are averaged over about 0.1 eV, so beside a steep edge they take in its tail.", "The rest of the states lies in shells that aren't named, such as most elements' outer s, or in no orbital, as between the atoms. Most metals' empty p shells aren't projected on, so their neighbours' counts and shares take in part of that weight.", "The d shell of La is wide enough to take in part of the neighbours' states, so its weight in the filled states and at the Fermi level can be too high.", "The f shell of La is empty in the free atom, so its count is mixed in from other states, and its weight in the filled states and at the Fermi level depends much on the projection."], "values": {"filled_shells": {"La 5d": {"electrons_per_atom": 2.1, "centre_eV": -2.56, "lower_mark_eV": -7.7, "upper_mark_eV": -0.6}, "La 4f": {"electrons_per_atom": 0.2, "centre_eV": -1.59, "lower_mark_eV": -5.1, "upper_mark_eV": -0.2}, "Ga 4s": {"electrons_per_atom": 1.0, "centre_eV": -6.92, "lower_mark_eV": -10.4, "upper_mark_eV": -2.9}, "Ga 4p": {"electrons_per_atom": 2.0, "centre_eV": -3.69, "lower_mark_eV": -9.0, "upper_mark_eV": -1.2}, "Ge 4s": {"electrons_per_atom": 1.3, "centre_eV": -8.51, "lower_mark_eV": -10.5, "upper_mark_eV": -4.4}, "Ge 4p": {"electrons_per_atom": 2.7, "centre_eV": -2.74, "lower_mark_eV": -6.4, "upper_mark_eV": -0.9}}, "states_at_the_fermi_level_per_eV_per_atom": 0.36, "mean_states_per_eV_per_atom_in_ranges_from_the_fermi_level": {"−1.5 to 0 eV": 0.36, "−0.3 to 0 eV": 0.28, "0 to 0.3 eV": 0.43, "0 to 1.5 eV": 0.59}, "shares_at_the_fermi_level_percent": {"La 5d": 40, "Ga 4p": 21, "Ge 4p": 16, "Ga 4s": 9, "La 4f": 9, "Ge 4s": 2, "the rest": 4}, "states_at_the_fermi_level_per_eV_per_atom_of_its_element": {"La 5d": 0.5, "La 4f": 0.11, "Ga 4s": 0.075, "Ga 4p": 0.17, "Ge 4s": 0.027, "Ge 4p": 0.2}}, "structure": {"cell": {"a": 11.651, "b": 4.181, "c": 6.624, "beta": 94.77}, "sites": [["La", "4i", 0.3506, 0, 0.2674], ["Ga", "2a", 0, 0, 0], ["Ga", "4i", 0.072, 0, 0.3746], ["Ge", "4i", 0.3529, 0, 0.7831]], "relaxed_in": "r²SCAN", "starting_structure": "a calculated one from the Alexandria database"}, "ground_state": {"method": "r²SCAN", "program": "our DFT code", "energy_above_hull_meV_per_atom": 58, "magnetic_order": "none"}, "notes_on_the_results": {"notes": ["Within 1.5 eV of the Fermi level the density of states, per eV and atom and averaged over about 0.1 eV, is highest (1.14) at the upper end of that range. Within 1.5 eV of the Fermi level it is lowest (0.22) at −0.30 eV."]}, "run_times": {"this_property": ["Our DFT code, r²SCAN single point with density of states (7 atoms, 486 k-points, 2,890-point k-mesh for the density of states): 40 s on 16 vCPUs (AMD EPYC)."]}}